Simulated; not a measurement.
{"formula": "Y5Fe2Te2", "space_group": "Cmcm", "property": "magnetic ordering temperature, exchange couplings and magnons", "method": {"name": "r²SCAN linear response, with a classical Monte Carlo", "program": "The DFT code and UppASD 6.0.2"}, "notes": ["These values belong to the calculated collinear order, which may well not be the real one, and another order would have others.", "The spins are turned slightly, with all the electrons free to relax, and the energy is mapped on E = −Σ J e·e over pairs of unit vectors, so a positive J favours parallel spins.", "The Curie–Weiss temperature is much rougher than an ordering temperature, and can have the wrong sign where couplings compete.", "A coupling's neighbours are the number of such pairs that an atom of its first site has, on average.", "An element's sites are numbered as they come in the structure.", "The values leave out spin–orbit coupling.", "The remaining notes are on the crystal's structure and ground state.", "r²SCAN+rVV10 can give a metal moments that are too large, or that the real one lacks, and can choose the wrong order."], "caution": "Some of these results are doubtful; see the notes after them.", "values": {"neel_temperature_K": 321, "mean_field_temperature_K": 767, "curie_weiss_temperature_K": 617, "model_keeps_the_order": true, "magnon_bandwidth_meV": 469, "fastest_magnon_speed_km_per_s": 21, "slowest_magnon_speed_km_per_s": 16, "mean_spins_by_hirshfeld_partitioning_μB": {"Fe1": 2.04, "Fe2": 2.11}, "chief_couplings": [{"pair": "Fe1–Fe2", "distance_Å": 2.34, "neighbours": 2, "spins": "parallel", "J_meV": 105.7}, {"pair": "Fe1–Fe2", "distance_Å": 6.11, "neighbours": 2, "spins": "parallel", "J_meV": 11.2}, {"pair": "Fe1–Fe2", "distance_Å": 6.34, "neighbours": 1, "spins": "opposed", "J_meV": -5.6}, {"pair": "Fe1–Fe1", "distance_Å": 3.99, "neighbours": 2, "spins": "parallel", "J_meV": -23.9}, {"pair": "Fe2–Fe2", "distance_Å": 3.99, "neighbours": 2, "spins": "parallel", "J_meV": -39.9}, {"pair": "Fe2–Fe2", "distance_Å": 8.08, "neighbours": 2, "spins": "parallel", "J_meV": 3.5}]}, "structure": {"cell": {"a": 3.993, "b": 15.124, "c": 15.11}, "sites": [["Y", "4c", 0, 0.1065, 0.25], ["Y", "8f", 0, 0.2447, 0.6259], ["Y", "8f", 0, 0.4644, 0.1199], ["Fe", "4c", 0, 0.3248, 0.25], ["Fe", "4c", 0, 0.9056, 0.25], ["Te", "8f", 0, 0.1178, 0.0386]], "relaxed_in": "r²SCAN+rVV10", "starting_structure": "a measured one from the Crystallography Open Database"}, "ground_state": {"method": "r²SCAN+rVV10", "program": "dft", "energy_above_hull_meV_per_atom": 22, "magnetic_order": "antiferromagnetic"}, "notes_on_the_results": {"notes": ["In this calculation it is a metal. The moments on Y2 (0.50 μB) and Y3 (0.54 μB) count as induced, and not as spins. Induced moments are by Hirshfeld's partitioning. The spins of Fe1 and Fe2 are given the atoms' own moments, by Hirshfeld's partitioning, since the DFT code's figure for the moment that turns with each is much smaller, or of the other sign. The magnons depend on that choice, and are rough.", "All of one atom's couplings add up to: Fe1 +217, Fe2 +178 meV. In such a sum each counts as positive where it favours this order. The model fades them out between 12 and 24 Å, and each sum is of the faded ones, though the chief couplings are given whole. In the model, parallel spins lie 19 meV per spin above this order, with the structure held.", "In the model this order is stable against every small turn, so no spiral, canting or other order lies lower.", "Couplings that oppose this order cancel 30% of those that favour it. The Monte Carlo's figure is sensitive to errors in that share.", "The magnons are from linear spin-wave theory without anisotropy. The higher magnons would be broadened by the electrons' spin flips.", "The response is on a k-mesh of 120 points, with a smearing of 0.1 eV.", "A metal's distant couplings converge slowly. In our test on 142 metals of up to 16 atoms, by the force theorem, a k-mesh 1.5 times as fine, with the couplings faded out by 36 Å, changed the mean-field temperature by a median 1%. It changed those stiffnesses and magnon speeds that we would give as values by a median 3%, and one in ten by over 14%, and it reversed the order's stability against small turns in 9 of the metals."]}, "run_times": {"this_property": ["r²SCAN single point (36 atoms, 16 k-points, spin-polarised, light settings): 21 s on 16 vCPUs (AMD EPYC).", "r²SCAN single point with exchange couplings (36 atoms, 120 k-points, spin-polarised): 58 min on 60 vCPUs (Intel Xeon).", "UppASD, classical Heisenberg Monte Carlo temperature scan with the model's ground state and spin waves (8 spins and 2,064 couplings per cell, supercells of some thousands of spins): 6.3 min on 2 vCPUs (Intel Xeon).", "Together these used 58 vCPU-hours."]}}